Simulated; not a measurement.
{"formula": "BaNb2O6", "space_group": "Pbam", "property": "point defect", "of": {"defect": "K on Ba's site"}, "method": {"name": "DD-RSH-CAM supercell at one k-point, with the atoms held where r²SCAN left them after a search in PBEsol, and corrected for its size", "program": "VASP 6.6.1, with our DFT code for the band gap and the permittivities, and pydefect 0.10.1 for the correction", "known_error": "Four deep acceptors' levels were 0.4 to 1.2 eV deeper than measured."}, "notes": ["VASP then ran DD-RSH-CAM on four of the defect's structures and on the perfect cell, with the atoms held. Those are the states that were stable in r²SCAN or might become so, and the hybrid hasn't tested any other charge. The valence-band top is the perfect cell's highest level, moved by r²SCAN's step from its k-point to the true top, and the gap of 5.1 eV is DD-RSH-CAM's by our DFT code. DD-RSH-CAM's share of exact exchange falls from 100% at short range to 21% at long range, which is the inverse of the crystal's electronic permittivity, and is half way between at 0.3 Å. Where a band edge is made of d levels whose shell isn't full, DD-RSH-CAM's gap can be far too wide: by 1 to 3 eV in the monoxides from MnO to NiO (Liu et al., 2020, J. Phys.: Condens. Matter 32, 015502). In our tests it is 0.7 eV too wide in TiO₂, whose shell is empty, and in LiCoO₂, whose cobalt has no moment, it is 6.5 eV where HSE06 gives 4.2.", "Only the nearest neighbours are listed, so longer bonds may be left out.", "The remaining notes are on the crystal's structure and ground state.", "A measured crystal that otherwise matches it is reported with a distortion to a lower symmetry, which the calculated one lacks.", "In a wide-gap oxide of Ti, V, Nb, Ta, Mo or W, the gap in r²SCAN is typically 0 to 15% below the measured edge of absorption, by our tests."], "caution": "Some of these results are doubtful; see the notes after them.", "values": {"host_band_gap_eV": 5.13, "stable_charges": null, "transition_levels": [{"charges": "+2/0", "above_valence_band_eV": null, "below_conduction_band_eV": null}, {"charges": "0/-1", "above_valence_band_eV": null, "below_conduction_band_eV": null}]}, "structure": {"cell": {"a": 6.13, "b": 10.47, "c": 3.897}, "sites": [["Ba", "2a", 0, 0, 0], ["Nb", "4h", 0.0447, 0.3483, 0.5], ["O", "4g", 0.0925, 0.3483, 0], ["O", "4h", 0.1136, 0.8048, 0.5], ["O", "4h", 0.1955, 0.5397, 0.5]], "relaxed_in": "r²SCAN", "starting_structure": "a measured one from the Crystallography Open Database"}, "ground_state": {"method": "r²SCAN", "program": "our DFT code", "energy_above_hull_meV_per_atom": 0, "magnetic_order": "none"}, "notes_on_the_results": {"notes": ["Charges from +3 to −1 were calculated, in a supercell of 72 atoms whose images lie 9.9 Å apart. There, at one mean-value k-point, away from Γ, VASP relaxed twelve defect structures with PBEsol, and then, with r²SCAN, the best at each charge that the defect held. A relaxation stops, often at its first step in the second functional, once it is predicted to gain under 4 meV more in the first or 8 meV in the second, and that gain is counted. One that runs out of steps may have up to 50 meV left. The size correction (after Kumagai and Oba) uses a static permittivity of 17 to over 200 by axis.", "The study in r²SCAN has these doubts. The closed shell at a charge of +1 came out unstable beside a stable open one, from whose structure it wasn't started. So a lower form or spin of it may have been missed, and its energy and levels aren't settled. A hole traps itself beside it by 0.51 eV, and in the perfect crystal by 0.45 eV, so the defect hardly binds it, and the energy and levels at a charge of 0 aren't counted. The hybrid ran only on its structures, so a level beside a charge of +1 and 0 isn't settled here either.", "As the Fermi level rises through the gap, the defect's charge seems to go from +2 to 0, then −1. (+2/0) isn't settled, and came out 1.16 eV above the valence-band top and 3.97 eV below the conduction-band bottom. It takes more than one electron at once (negative U), and there the charge +1 lies 0.50 eV higher. (0/−1) isn't settled, and came out 1.40 eV above the valence-band top and 3.72 eV below the conduction-band bottom.", "Counting from the valence-band top, the study from r²SCAN's energies, in HSE06's gap of 4.1 eV, has (+2/0) unsettled at 0.40 eV; (0/−1) at 0.51 eV. That puts (0/−1) 3.57 eV below HSE06's conduction-band bottom. That study's energy at a charge of 0 isn't plain r²SCAN's, whose self-interaction tends to spread a carrier. The trapped hole's energy is taken from its orbital, as calculated in the same structure without that carrier. Not all of that study's levels are settled.", "At a charge of −1, it has 10 O at 2.74 to 3.02 Å, where Ba had 10 O at 2.73 to 2.96 Å. At a charge of 0, with one unpaired electron and 64% of the atoms' spin on one O, it has 10 O at 2.72 to 3.02 Å, where Ba had 10 O at 2.73 to 2.96 Å. At a charge of +2, with one unpaired electron and 88% of the atoms' spin on two O, it has 9 O at 2.54 to 2.94 Å, where Ba had 10 O at 2.73 to 2.96 Å, and lies 0.4 Å off the site, and one O atom has moved 1.1 Å towards the defect's site.", "At a charge of +2, DD-RSH-CAM leaves a force of 3.7 eV/Å, net of any in the perfect cell, on an atom, so that state might gain up to some tenths of an eV by relaxing. With self-interaction taken out, the study in r²SCAN traps a hole 0.51 eV from the valence-band top, at a charge of 0. Methods can differ by half an eV or more on such a carrier, even on one structure.", "The remaining notes are on the crystal's structure and ground state.", "The crystal's relaxation began in space group P2_1/c with 18 atoms in the primitive cell, and ended within 0.03 Å of the higher symmetry of space group Pbam."]}, "run_times": {"this_property": ["Our DFT code, r²SCAN DFPT permittivity and Born charges with their ground state (18 atoms, 36 k-points, 36-point k-mesh for the density and further k-points of its own for the field's response): 19 s on 16 vCPUs (AMD EPYC).", "Our DFT code, RPA@r²SCAN dielectric matrix at one q-point with its ground state (18 atoms, 4 k-points, 1,043 empty bands, 150 eV screening cutoff): 29 s on 16 vCPUs (AMD EPYC).", "Our DFT code, DD-RSH-CAM single point (18 atoms, 30 k-points): 44 s on 16 vCPUs (AMD EPYC).", "Our DFT code, DD-RSH-CAM's screened stand-in single point with band energies (18 atoms, 30 k-points, bands at 3 k-points): 74 s on 16 vCPUs (AMD EPYC).", "Our DFT code, r²SCAN single point (18 atoms, 36 k-points): 12 s on 4 vCPUs (AMD EPYC).", "Our DFT code, r²SCAN single point (18 atoms, 150 k-points): 9 s on 16 vCPUs (AMD EPYC).", "Our DFT code, HSE06 single point with band energies (18 atoms, 30 k-points, bands at 3 k-points): 81 s on 16 vCPUs (Intel Xeon).", "Our DFT code, r²SCAN single point with band energies (18 atoms, 84 k-points, bands at 4 k-points): 15 s on 4 vCPUs (AMD EPYC).", "Our DFT code, r²SCAN DFPT Γ-point phonons, permittivity and Born charges with their ground state (18 atoms, 36 k-points, 36-point k-mesh for the density and further k-points of its own for the field's response): 37 s on 16 vCPUs (AMD EPYC).", "Our DFT code, r²SCAN DFPT Γ-point phonons with their ground state (18 atoms, 150 k-points): 2.1 min on 16 vCPUs (Intel Xeon).", "pydefect, finite-size charge corrections, 24 runs: 2 to 5 s each on 4 vCPUs, summing to 67 s.", "Its runs, timed or not, include those on the perfect crystal, and the semilocal search for the defect's structures."]}}